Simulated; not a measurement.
{"step": "Al(N(CH3)2)3Br* → Al(N(CH3)2)3* + Br*", "face": "γ-TiAl(110)", "about": "Part of a network of reactions for the thermal atomic layer deposition of TiAl on itself. The slab was cut from the crystal at rev-vdW-DF2's lattice (a = 2.808, c = 4.064 Å), and is 8.4 Å thick, with its lowest 57% of atoms held and Al outermost. Its indices are those of the usual four-atom cell, whose a is √2 times that one. In rev-vdW-DF2 it had the lowest surface energy, by only 1 to 3%, of 8 endings of 5 low-index faces that aren't polar, each in its smallest cell, at chemical potentials midway between those of the film's equilibria with its two neighbouring solids. In rev-vdW-DF2's tests of this slab with Cl, CO and an adatom, a finer k-mesh than the energies' moved an energy of adsorption by up to 0.02 eV (1.3%), a wider cell (where the site was the same) by 0.02 eV (1.4%), and more held layers by 0.09 eV (6.0%), where the percentages are of those energies' mean size. The film is taken to be this form of the crystal, though it may grow in another, or be amorphous. The clean slab has no moment in rev-vdW-DF2, but r²SCAN+rVV10 has a magnetic state that is 5 meV an atom lower, which isn't used.", "method": "Plane-wave PAW DFT in our DFT code. rev-vdW-DF2 made the structures and vibrations, from starts that learned potentials proposed, and r²SCAN+rVV10, optB88-vdW and RPBE are single points on those structures. optB88-vdW is close kin to rev-vdW-DF2, so their agreement shows little, and RPBE has no dispersion, so it binds large fragments too weakly. A star marks what is adsorbed. Each fragment is alone in its cell on a clean face, where a film that grows is crowded and rough. Energies are electronic, with no zero-point energy unless they say so. The slab is Al64Ti48, with its lowest 64 atoms held, in a cell of 1.83 nm² by 27.5 Å, with a dipole correction. Its k-mesh is 2×2 shifted for structures and 2×2 shifted for energies, which are extrapolated from a Gaussian smearing of 0.2 eV. Each energy had a search for lower electronic states. rev-vdW-DF2's also tested for a magnet, and the other methods have spin only where it found one. Wavenumbers are with the slab held still, so by the reduced mass the stretch of a bond to one of its atoms is too low, by up to about half where that atom is much the lighter. Reactants and products are each at their lowest found, and apart, from runs that aren't among those timed here. For a metal complex that any cycle doses, a whole silane, H2, O2, O3 and N2O, that is only among the forms in which it lands from the gas. Atoms count as bonded within 1.22 times the sum of their covalent radii plus 0.1 Å, and hollows of different stacking aren't told apart.", "search": "The learned potential PET-MAD began 18 scans and 40 guesses with the bonds half made, and refined the lowest, which it also tried at 24 other places. Another learned potential climbed from 32 copies of the lowest tops. DFT tried 4 of the lowest paths, and a lower one may exist. Moves between sites and conformers are taken to be faster than the step. One calculator jumped between all these structures, which is the likely cause of any warning on its trajectory's energy.", "known_errors": ["Against 15 barriers of small molecules on Ru, Rh, Ir and NiAl, derived from measurements (three are those of functionals that match molecular beams, one of them RPBE), the mean absolute error was 0.41 eV (46% of the mean size) in rev-vdW-DF2, 0.50 (55%) in r²SCAN+rVV10, 0.35 (39%) in optB88-vdW and 0.16 (18%) in RPBE. On average rev-vdW-DF2 put the 7 from the gas 0.56 eV (77%) too low, the 5 splittings on the surface 0.29 eV (31%) too low and the 3 recombinations 0.28 eV (22%) too high. In rev-vdW-DF2, 29 differences between them of over 0.2 eV (0.87 on average) were 58% off, and 86% had the right sign. So rev-vdW-DF2 missed our pass mark (0.2 eV and 25%, with differences under 50% off and 85% right in sign). RPBE met it. Trends between faces are barely tested. No measured case had a halogen, a precursor or a large ligand, or was on Mo or a silicide.", "In all 26 whole reactions that were checked against tabulated enthalpies (of metal halides, carbonyls and RuO₄), all four methods put the way from the gaseous precursor to the film too far uphill, by a mean 1.6 to 1.9 eV a molecule (47% to 57% of the mean size). Their spread doesn't show this error, and how it's shared among the steps is unknown.", "A random 162 steps were searched again on PET-MAD alone, about three times as hard and from another seed. In rev-vdW-DF2 its top was over 0.1 eV lower (about 14% of a typical barrier) in 24, and that much higher in 11. Only 10 of the lower ones were converged saddles that lead to the products, and those were at most 0.5 eV lower.", "As a test of the program alone, VASP made r²SCAN+rVV10 single points on the same structures for 1099 steps of smaller fragments without spin. Its barriers differed from our DFT code's by a mean 0.004 eV (0.6% of their mean size), and by at most 0.03."], "outcome": "The top is a saddle that was converged on DFT's forces, with a negative curvature along its mode. DFT relaxations from its two sides gave the structures before and after it. Those could stop at 0.05 eV/Å, so either may be a shelf and no true minimum.", "top_above_the_reactants_eV": {"rev-vdW-DF2": 0.91, "r²SCAN+rVV10": 0.97, "optB88-vdW": 0.92, "RPBE": 0.68, "range": "0.29 eV, 33% of their mean size (0.06 eV without RPBE)"}, "reaction_energy_eV": {"rev-vdW-DF2": 0.0, "r²SCAN+rVV10": 0.02, "optB88-vdW": 0.08, "RPBE": -0.18, "range": "0.26 eV, of values near zero (0.08 eV without RPBE)", "signs": "differ, but only by RPBE's"}, "rates": {"about": "By transition-state theory, at kT/h over the highest in free energy of the top and the two sides, with no tunnelling, diffusion or count of equivalent paths. Where two fragments meet, a constant is per site, and is to be multiplied by both coverages. The adsorbate's atoms vibrate harmonically on a rigid slab, with imaginary modes and those under 50 cm⁻¹ raised to that, which understates the entropy of what is loosely bound.", "°C": [200, 300, 400], "forward": {"rev-vdW-DF2_zero_point_change_to_the_top_eV": -0.05, "rev-vdW-DF2_prefactor_over_the_top_at_300_°C_per_s": "3.2e+13", "log10_rate_constant_per_s": {"rev-vdW-DF2": [4.3, 6.0, 7.1], "r²SCAN+rVV10": [3.6, 5.4, 6.7], "optB88-vdW": [4.2, 5.9, 7.0], "RPBE": [6.7, 8.0, 8.8], "range": [3.1, 2.6, 2.1], "range_without_RPBE": [0.7, 0.6, 0.4]}}, "backward": {"rev-vdW-DF2_zero_point_change_to_the_top_eV": 0.02, "rev-vdW-DF2_prefactor_over_the_top_at_300_°C_per_s": "2.6e+12", "log10_rate_constant_per_s": {"rev-vdW-DF2": [2.5, 4.2, 5.4], "r²SCAN+rVV10": [2.0, 3.8, 5.1], "optB88-vdW": [3.2, 4.8, 5.9], "RPBE": [3.0, 4.7, 5.8], "range": [1.2, 1.0, 0.8], "range_without_RPBE": [1.2, 1.0, 0.8]}}}, "in_rev-vdW-DF2": {"apart": {"Al(N(CH3)2)3Br*": "Al to 1 Al; N to 1 Al (×3)", "Al(N(CH3)2)3*": "Al to 4 Al and 1 Ti; N to 1 Al (×2)", "Br*": "Br to 2 Al"}, "along_the_path": {"before": {"eV_against_the_top_on_the_structures_mesh": -0.65, "parting_Al1–Br2_Å": 2.37, "bonded": "N to 1 Al (×2)"}, "top": {"eV_against_the_top_on_the_structures_mesh": 0.0, "parting_Al1–Br2_Å": 3.18, "bonded": "Al to 2 Al; Br to 1 Al; N to 1 Al (×2)"}, "after": {"eV_against_the_top_on_the_structures_mesh": -0.56, "parting_Al1–Br2_Å": 4.32, "bonded": "Al to 2 Al and 1 Ti; Br to 2 Al; N to 1 Al (×2)"}}, "at_the_top": {"bonds_to_the_slab_Å": {"Al1–Al(s)": [3.01, 3.08], "Br2–Al(s)": [2.42], "N7–Al(s)": [2.02], "N25–Al(s)": [2.08]}, "own_bonds_Å": {"Al1–N7": 1.95, "C3–N7": 1.49, "N7–C8": 1.48, "Al1–N16": 1.82, "C12–N16": 1.45, "N16–C17": 1.46, "Al1–N25": 1.93, "C21–N25": 1.49, "N25–C26": 1.49}, "bader_charge_e": -1.23, "bader_charges_e": {"Al1": 2.19, "Br2": -0.8, "C3": 0.28, "N7": -1.52, "C8": 0.27, "C12": 0.35, "N16": -1.38, "C17": 0.35, "C21": 0.27, "N25": -1.52, "C26": 0.28}, "work_function_eV": {"clean": 4.27, "with_it": 3.87}, "largest_move_of_a_slab_atom_Å": 0.26, "wavenumbers_cm-1": "57i 34 56 58 66 88 101 119 137 144 161 165 181 193 200 207 223 228 238 254 266 276 283 325 350 353 378 399 439 478 526 562 622 873 876 967 1003 1008 1051 1063 1068 1077 1079 1086 1120 1129 1134 1141 1196 1199 1247 1372 1383 1393 1400 1404 1408 1412 1419 1421 1424 1430 1436 1438 1449 1450 1453 1458 1467 2837 2859 2860 2861 2884 2894 2903 2906 2953 2959 2961 2963 3001 3003 3003 3029 3035 3047", "structure_Å": "Al1 0.00 0.00 2.67; Br2 2.74 1.62 2.61; C3 -2.76 -0.81 2.90; H4 -2.60 -1.81 2.48; H5 -3.82 -0.55 2.72; H6 -2.58 -0.82 3.99; N7 -1.89 0.19 2.22; C8 -2.35 1.52 2.69; H9 -1.76 2.32 2.22; H10 -2.28 1.59 3.78; H11 -3.41 1.68 2.40; C12 0.70 -0.24 5.45; H13 0.20 -0.04 6.41; H14 1.78 -0.03 5.60; H15 0.59 -1.32 5.25; N16 0.11 0.56 4.39; C17 0.16 1.97 4.77; H18 -0.49 2.16 5.65; H19 1.18 2.29 5.04; H20 -0.17 2.62 3.95; C21 2.08 -1.93 2.76; H22 2.46 -2.92 2.45; H23 2.72 -1.15 2.32; H24 2.17 -1.87 3.86; N25 0.67 -1.77 2.32; C26 -0.09 -2.93 2.87; H27 0.42 -3.86 2.59; H28 -1.09 -2.97 2.43; H29 -0.17 -2.88 3.97; Al(s) -1.85 -0.02 0.21; Al(s) 0.53 -1.71 0.25; Al(s) 2.82 1.55 0.19"}}, "notes": ["Whatever has over nine atoms other than H is in a wider cell than the rest. Each energy is taken against its own cell's clean slab."], "run_times": ["a search for a fragment's poses with the learned potential PET-MAD (141 atoms): 1,278 s on 16 vCPUs (AMD EPYC).", "a search for a step's saddles with the learned potential PET-MAD (141 atoms): 2,786 s on 16 vCPUs (AMD EPYC).", "rev-vdW-DF2 search for a saddle and its ends in our DFT code, with the learned potential PET-MAD choosing the steps, 2 runs (141 atoms): 1,046 to 1,625 s each on 16 vCPUs (AMD EPYC, Intel Xeon).", "rev-vdW-DF2 relaxation of a slab in our DFT code (112 atoms): 58 s on 16 vCPUs (AMD EPYC).", "rev-vdW-DF2 single point on a slab in our DFT code, with a search for lower electronic states, 3 runs (112 to 141 atoms): 32 to 505 s each on 16 vCPUs (AMD EPYC).", "r²SCAN+rVV10 single point on a slab in our DFT code, with a search for lower electronic states, 2 runs (112 to 141 atoms): 96 to 151 s each on 16 vCPUs (AMD EPYC).", "optB88-vdW single point on a slab in our DFT code, with a search for lower electronic states, 2 runs (112 to 141 atoms): 53 to 100 s each on 16 vCPUs (AMD EPYC, Intel Xeon).", "RPBE single point on a slab in our DFT code, with a search for lower electronic states, 2 runs (112 to 141 atoms): 35 to 54 s each on 16 vCPUs (AMD EPYC).", "searches for saddles and their ends with a learned potential, and not DFT (141 atoms): 31 s on one shared H100.", "rev-vdW-DF2 force constants of an adsorbate by finite differences in our DFT code, 5 runs (141 atoms): 1,147 to 3,429 s each on 16 vCPUs (AMD EPYC, Intel Xeon)."]}